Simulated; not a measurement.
{"formula": "Cu3Ga4", "space_group": "C2/m", "property": "electric field gradients and quadrupole couplings", "method": {"name": "r²SCAN", "program": "our DFT code", "known_error": "In our tests on 74 crystals, 83 quadrupole couplings of various elements lay typically 10% from the measured ones, and within 25% four times in five, though small ones can be far off."}, "notes": ["The gradients are for atoms at rest. Vzz is the tensor's principal value of largest size. A coupling is the size of eQVzz/h, for the isotope's tabulated quadrupole moment Q (Stone, IAEA, INDC(NDS)-0833, 2021). A site's number counts its element's sites in the structure's order."], "caution": "Some of these results are doubtful; see the notes after them.", "structure": {"cell": {"a": 11.749, "b": 3.856, "c": 4.887, "beta": 108.71}, "sites": [["Cu", "2a", 0, 0, 0], ["Cu", "4i", 0.2106, 0, 0.3306], ["Ga", "4i", 0.1714, 0, 0.8051], ["Ga", "4i", 0.4331, 0, 0.6606]], "relaxed_in": "r²SCAN", "starting_structure": "a calculated one from the Alexandria database"}, "values": {"sites": {"Cu1": {"Vzz_1e21_V_per_m2": -3.8, "asymmetry": 0.09, "Vzz_axis": "towards a neighbouring Cu", "isotope": "63Cu", "quadrupole_coupling_size_MHz": 20.2, "highest_NQR_line_MHz": 10.1}, "Cu2": {"Vzz_1e21_V_per_m2": 1.81, "asymmetry": 0.68, "Vzz_axis": "at 41° to its shortest bond (to Ga)", "isotope": "63Cu", "quadrupole_coupling_size_MHz": 9.64, "highest_NQR_line_MHz": 5.17}, "Ga1": {"Vzz_1e21_V_per_m2": -8.91, "asymmetry": 0.36, "isotope": "69Ga", "quadrupole_coupling_size_MHz": 36.9, "highest_NQR_line_MHz": 18.8}, "Ga2": {"Vzz_1e21_V_per_m2": 2.56, "asymmetry": 0.27, "isotope": "69Ga", "quadrupole_coupling_size_MHz": 10.6, "highest_NQR_line_MHz": 5.35}}}, "ground_state": {"method": "r²SCAN", "program": "our DFT code", "energy_above_hull_meV_per_atom": 54, "magnetic_order": "none"}, "repeats": [{"of": "a calculation of field gradients", "report": ["Electric field gradients at Cu, by VASP in r²SCAN, for the crystal at rest. Vzz is the tensor's principal value of largest size, in 10²¹ V/m², and η its asymmetry. C_Q is the size of eQVzz/h, for ⁶³Cu, which has spin 3/2 and Q = −220 mb. Every atom is held where it was in our DFT code's calculation of the field gradients.", "Cu1: Vzz = −3.77 towards a neighbouring Cu and η = 0.09, so ⁶³Cu has C_Q = 20.1 MHz and its NQR line at 10.0 MHz.", "Cu2: Vzz = +1.74 at 42° to its shortest bond (to Ga) and η = 0.71, so ⁶³Cu has C_Q = 9.27 MHz and its NQR line at 5.01 MHz.", "Of these sites Cu1 counts, since its gradient is the largest.", "Vzz at other sites: Ga1 −8.56, Ga2 +2.45.", "In our tests in r²SCAN, gradients of over 10²¹ V/m² differed between the two codes by 2.5% in the median, and by 14% or more at one site in ten.", "The number of sites follows from the structure, which the repeat holds, so it isn't checked."]}], "notes_on_the_results": {"notes": ["By Löwdin's projections, Cu1's d orbitals hold 9.69 electrons, and dxy + dx²−y² − (dxz + dyz)/2 − dz² is −0.01, with z along the axis of Vzz; Cu2's d orbitals hold 9.69 electrons, and dxy + dx²−y² − (dxz + dyz)/2 − dz² is +0.02, with z along the axis of Vzz. These counts move charge from anions to cations, so they compare only between sites with like neighbours, and to about 0.03 electron. A positive imbalance makes Vzz more positive, but uneven p orbitals, which aren't counted, often outweigh it.", "At Ga1 and Ga2, a coarser mesh of k-points may change the gradient by up to a quarter, or by 0.04 × 10²¹ V/m² where it is small."]}, "run_times": {"this_property": ["Our DFT code, r²SCAN single point with electric field gradients, 2 runs (7 atoms): 14 s (1,944 k-points) and 38 s (4,165 k-points) on 16 vCPUs (AMD EPYC).", "Our DFT code, r²SCAN single point (7 atoms, 972 k-points): 17 s on 16 vCPUs (AMD EPYC).", "Together these used 18 vCPU-minutes."]}}